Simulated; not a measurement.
{"material": "amorphous Ta₀.₇Al₀.₃O₂.₂ on 4H-SiC", "family": "amorphous insulators on GaN and silicon carbide", "design": {"channel": "4H-SiC", "host": "Ta", "guest": "Al", "share": 0.3, "nitrogen": 0}, "what": "one periodic stack of amorphous Ta₀.₇Al₀.₃O₂.₂ and 4H-SiC(0001), with two interfaces", "formula": "Al9Ta21C120H24O78Si120", "method": "Quenched from the melt with the learned potential PET-MAD, and partly relaxed in r²SCAN with the channel's inner planes held. The barriers use this stack's line-up, HSE06 edges for the channel, and dielectric-dependent PBE0 edges for the vibrating glass. The channel is two mirrored halves, whose backs are capped with hydrogen and face each other across a gap.", "check_against_measurements": {"summary": "Barriers for holes were compared with 18 photoemission values from three groups, mostly of simple oxides on GaN. A change of insulator within one group's values was 0.63 eV off, against 1.03 eV for predicting no change, but among the metal oxides alone it was hardly better than predicting no change. Barriers for electrons failed the same check (1.6 eV off, no better than no change), and oxynitrides, the interface's own dipole and the other properties are unchecked.", "properties": {"barrier for holes": {"bar": "missed, with an error in a change of 0.63 eV, where 0.5 was allowed and predicting no change gives 1.03", "least_change_taken_as_resolved": "0.65 eV"}}, "failed": {"barrier for electrons": "an error in a change of 1.63 eV, against a bar of 0.50 and 1.60 for predicting no change"}}, "known_limit": "Against 12 measured cases on GaN and SiC, ten of this method's conduction edges were within about 0.8 eV, as often high as low. MgO's was about 3 eV too low, and that of an oxide of Al and Ti 1.5 eV too high. So a change in the barrier for electrons between insulators was no better than predicting none.", "caveats": ["By our own rule, a cell is partly crystallised if its cations' strongest Bragg peak is over half a perfect crystal's. Glassy ones have 0.15 to 0.4 of it, and some lie between.", "The hybrid's gaps of these glasses can miss those of real films by about 2 eV either way. Silica's is 9.9 eV against a measured 8.9 (Afanas'ev and Stesmans, 2000), and MgO's barriers on GaN are 2.3 eV for holes and 0.1 for electrons, against a measured 1.2 and 2.8 (Supardan and colleagues, 2019)."], "quench_ps": 14.1, "partly_crystallised": false, "strongest_bragg_peak_of_the_cations": 0.287, "barriers_ev": {"electrons": 0.724, "holes": 2.226}, "r2scan_gap_at_one_k_point_ev": 2.964, "largest_force_left_ev_angstrom": 0.117, "structure_from_learned_potential": {"lattice_angstrom": [[9.228, 5.328, 0.0], [-9.228, 5.328, 0.0], [0.0, 0.0, 46.594]], "sites_fractional": [["Si", 0.9982, 0.5028, 0.5887], ["Si", 0.1664, 0.8341, 0.5875], ["Si", 0.001, 0.0031, 0.5875], ["Si", 0.162, 0.3379, 0.585], ["Si", 0.3324, 0.6642, 0.5888], ["Si", 0.3255, 0.1606, 0.5888], ["Si", 0.4944, 0.4965, 0.589], ["Si", 0.6692, 0.8381, 0.5889], ["Si", 0.4996, 0.0024, 0.5886], ["Si", 0.67, 0.3357, 0.5904], ["Si", 0.8351, 0.6678, 0.5882], ["Si", 0.8323, 0.1662, 0.5868], ["C", 0.1671, 0.6668, 0.575], ["C", 0.3327, 0.9994, 0.5744], ["C", 0.166, 0.1698, 0.5743], ["C", 0.3343, 0.5015, 0.5735], ["C", 0.4995, 0.8342, 0.576], ["C", 0.4985, 0.3308, 0.577], ["C", 0.6643, 0.6661, 0.5767], ["C", 0.8341, 0.0002, 0.5739], ["C", 0.6654, 0.1682, 0.575], ["C", 0.8318, 0.5003, 0.5747], ["C", 0.0006, 0.8357, 0.5744], ["C", 0.9946, 0.3355, 0.5737], ["Si", 0.1668, 0.6665, 0.5344], ["Si", 0.3333, 0.9998, 0.5341], ["Si", 0.1668, 0.167, 0.5339], ["Si", 0.3341, 0.5007, 0.5337], ["Si", 0.4997, 0.8335, 0.5347], ["Si", 0.4999, 0.3328, 0.5351], ["Si", 0.6659, 0.6664, 0.5349], ["Si", 0.8334, 0.9997, 0.5338], ["Si", 0.6662, 0.1673, 0.5344], ["Si", 0.8329, 0.4995, 0.5344], ["Si", 0.0001, 0.8337, 0.534], ["Si", 0.9985, 0.334, 0.5337], ["C", 0.1667, 0.5, 0.5207], ["C", 0.3333, 0.8333, 0.5207], ["C", 0.1667, 1.0, 0.5207], ["C", 0.3333, 0.3333, 0.5207], ["C", 0.5, 0.6667, 0.5207], ["C", 0.5, 0.1667, 0.5207], ["C", 0.6667, 0.5, 0.5207], ["C", 0.8333, 0.8333, 0.5207], ["C", 0.6667, 1.0, 0.5207], ["C", 0.8333, 0.3333, 0.5207], ["C", 0.0, 0.6667, 0.5207], ["C", 0.0, 0.1667, 0.5207], ["Si", 0.1667, 0.5, 0.4801], ["Si", 0.3333, 0.8333, 0.4801], ["Si", 0.1667, 1.0, 0.4801], ["Si", 0.3333, 0.3333, 0.4801], ["Si", 0.5, 0.6667, 0.4801], ["Si", 0.5, 0.1667, 0.4801], ["Si", 0.6667, 0.5, 0.4801], ["Si", 0.8333, 0.8333, 0.4801], ["Si", 0.6667, 1.0, 0.4801], ["Si", 0.8333, 0.3333, 0.4801], ["Si", 0.0, 0.6667, 0.4801], ["Si", 0.0, 0.1667, 0.4801], ["C", 0.1667, 0.6667, 0.4665], ["C", 0.3333, 0.0, 0.4665], ["C", 0.1667, 0.1667, 0.4665], ["C", 0.3333, 0.5, 0.4665], ["C", 0.5, 0.8333, 0.4665], ["C", 0.5, 0.3333, 0.4665], ["C", 0.6667, 0.6667, 0.4665], ["C", 0.8333, 0.0, 0.4665], ["C", 0.6667, 0.1667, 0.4665], ["C", 0.8333, 0.5, 0.4665], ["C", 0.0, 0.8333, 0.4665], ["C", 0.0, 0.3333, 0.4665], ["Si", 0.1667, 0.6667, 0.426], ["Si", 0.3333, 0.0, 0.426], ["Si", 0.1667, 0.1667, 0.426], ["Si", 0.3333, 0.5, 0.426], ["Si", 0.5, 0.8333, 0.426], ["Si", 0.5, 0.3333, 0.426], ["Si", 0.6667, 0.6667, 0.426], ["Si", 0.8333, 0.0, 0.426], ["Si", 0.6667, 0.1667, 0.426], ["Si", 0.8333, 0.5, 0.426], ["Si", 0.0, 0.8333, 0.426], ["Si", 0.0, 0.3333, 0.426], ["C", 1.0, 0.5, 0.4126], ["C", 0.1667, 0.8333, 0.4126], ["C", 0.0, 0.0, 0.4126], ["C", 0.1667, 0.3333, 0.4126], ["C", 0.3333, 0.6667, 0.4126], ["C", 0.3333, 0.1667, 0.4126], ["C", 0.5, 0.5, 0.4126], ["C", 0.6667, 0.8333, 0.4126], ["C", 0.5, 1.0, 0.4126], ["C", 0.6667, 0.3333, 0.4126], ["C", 0.8333, 0.6667, 0.4126], ["C", 0.8333, 0.1667, 0.4126], ["Si", 1.0, 0.5, 0.372], ["Si", 0.1667, 0.8333, 0.372], ["Si", 0.0, 0.0, 0.372], ["Si", 0.1667, 0.3333, 0.372], ["Si", 0.3333, 0.6667, 0.372], ["Si", 0.3333, 0.1667, 0.372], ["Si", 0.5, 0.5, 0.372], ["Si", 0.6667, 0.8333, 0.372], ["Si", 0.5, 1.0, 0.372], ["Si", 0.6667, 0.3333, 0.372], ["Si", 0.8333, 0.6667, 0.372], ["Si", 0.8333, 0.1667, 0.372], ["C", 0.1667, 0.6667, 0.3585], ["C", 0.3333, 0.0, 0.3585], ["C", 0.1667, 0.1667, 0.3585], ["C", 0.3333, 0.5, 0.3585], ["C", 0.5, 0.8333, 0.3585], ["C", 0.5, 0.3333, 0.3585], ["C", 0.6667, 0.6667, 0.3585], ["C", 0.8333, 0.0, 0.3585], ["C", 0.6667, 0.1667, 0.3585], ["C", 0.8333, 0.5, 0.3585], ["C", 0.0, 0.8333, 0.3585], ["C", 0.0, 0.3333, 0.3585], ["H", 0.1667, 0.6667, 0.3355], ["H", 0.3333, 0.0, 0.3355], ["H", 0.1667, 0.1667, 0.3355], ["H", 0.3333, 0.5, 0.3355], ["H", 0.5, 0.8333, 0.3355], ["H", 0.5, 0.3333, 0.3355], ["H", 0.6667, 0.6667, 0.3355], ["H", 0.8333, 0.0, 0.3355], ["H", 0.6667, 0.1667, 0.3355], ["H", 0.8333, 0.5, 0.3355], ["H", 0.0, 0.8333, 0.3355], ["H", 0.0, 0.3333, 0.3355], ["Si", 0.0002, 0.51, 0.9983], ["Si", 0.1718, 0.844, 0.9995], ["Si", 0.001, 0.01, 0.9991], ["Si", 0.1689, 0.3377, 0.0021], ["Si", 0.3359, 0.6722, 0.9955], ["Si", 0.3357, 0.1762, 0.0002], ["Si", 0.5022, 0.5053, 0.0004], ["Si", 0.6738, 0.8406, 0.0006], ["Si", 0.5022, 0.009, 0.0002], ["Si", 0.6709, 0.3387, 0.9999], ["Si", 0.8348, 0.6712, 0.0006], ["Si", 0.8334, 0.1703, 0.0012], ["C", 0.1703, 0.6734, 0.0115], ["C", 0.3365, 0.0082, 0.0138], ["C", 0.1682, 0.1703, 0.0145], ["C", 0.3356, 0.5076, 0.013], ["C", 0.5022, 0.8386, 0.0113], ["C", 0.5038, 0.3389, 0.0135], ["C", 0.6692, 0.6723, 0.0141], ["C", 0.8355, 0.0059, 0.0147], ["C", 0.6681, 0.1719, 0.0141], ["C", 0.835, 0.5055, 0.0138], ["C", 0.002, 0.84, 0.0123], ["C", 0.0006, 0.3409, 0.0125], ["Si", 0.1677, 0.6676, 0.0529], ["Si", 0.3338, 0.0014, 0.054], ["Si", 0.1668, 0.1667, 0.0543], ["Si", 0.334, 0.5022, 0.0536], ["Si", 0.4998, 0.8336, 0.0531], ["Si", 0.5006, 0.3341, 0.0539], ["Si", 0.6671, 0.6675, 0.0542], ["Si", 0.8337, 0.0008, 0.0544], ["Si", 0.6665, 0.1673, 0.0543], ["Si", 0.8337, 0.5008, 0.054], ["Si", 0.0005, 0.8346, 0.0535], ["Si", 0.9999, 0.3351, 0.0537], ["C", 0.1667, 0.5, 0.0674], ["C", 0.3333, 0.8333, 0.0674], ["C", 0.1667, 1.0, 0.0674], ["C", 0.3333, 0.3333, 0.0674], ["C", 0.5, 0.6667, 0.0674], ["C", 0.5, 0.1667, 0.0674], ["C", 0.6667, 0.5, 0.0674], ["C", 0.8333, 0.8333, 0.0674], ["C", 0.6667, 1.0, 0.0674], ["C", 0.8333, 0.3333, 0.0674], ["C", 0.0, 0.6667, 0.0674], ["C", 0.0, 0.1667, 0.0674], ["Si", 0.1667, 0.5, 0.1081], ["Si", 0.3333, 0.8333, 0.1081], ["Si", 0.1667, 1.0, 0.1081], ["Si", 0.3333, 0.3333, 0.1081], ["Si", 0.5, 0.6667, 0.1081], ["Si", 0.5, 0.1667, 0.1081], ["Si", 0.6667, 0.5, 0.1081], ["Si", 0.8333, 0.8333, 0.1081], ["Si", 0.6667, 1.0, 0.1081], ["Si", 0.8333, 0.3333, 0.1081], ["Si", 0.0, 0.6667, 0.1081], ["Si", 0.0, 0.1667, 0.1081], ["C", 0.1667, 0.6667, 0.1216], ["C", 0.3333, 0.0, 0.1216], ["C", 0.1667, 0.1667, 0.1216], ["C", 0.3333, 0.5, 0.1216], ["C", 0.5, 0.8333, 0.1216], ["C", 0.5, 0.3333, 0.1216], ["C", 0.6667, 0.6667, 0.1216], ["C", 0.8333, 0.0, 0.1216], ["C", 0.6667, 0.1667, 0.1216], ["C", 0.8333, 0.5, 0.1216], ["C", 0.0, 0.8333, 0.1216], ["C", 0.0, 0.3333, 0.1216], ["Si", 0.1667, 0.6667, 0.1621], ["Si", 0.3333, 0.0, 0.1621], ["Si", 0.1667, 0.1667, 0.1621], ["Si", 0.3333, 0.5, 0.1621], ["Si", 0.5, 0.8333, 0.1621], ["Si", 0.5, 0.3333, 0.1621], ["Si", 0.6667, 0.6667, 0.1621], ["Si", 0.8333, 0.0, 0.1621], ["Si", 0.6667, 0.1667, 0.1621], ["Si", 0.8333, 0.5, 0.1621], ["Si", 0.0, 0.8333, 0.1621], ["Si", 0.0, 0.3333, 0.1621], ["C", 1.0, 0.5, 0.1755], ["C", 0.1667, 0.8333, 0.1755], ["C", 0.0, 0.0, 0.1755], ["C", 0.1667, 0.3333, 0.1755], ["C", 0.3333, 0.6667, 0.1755], ["C", 0.3333, 0.1667, 0.1755], ["C", 0.5, 0.5, 0.1755], ["C", 0.6667, 0.8333, 0.1755], ["C", 0.5, 1.0, 0.1755], ["C", 0.6667, 0.3333, 0.1755], ["C", 0.8333, 0.6667, 0.1755], ["C", 0.8333, 0.1667, 0.1755], ["Si", 1.0, 0.5, 0.2162], ["Si", 0.1667, 0.8333, 0.2162], ["Si", 0.0, 0.0, 0.2162], ["Si", 0.1667, 0.3333, 0.2162], ["Si", 0.3333, 0.6667, 0.2162], ["Si", 0.3333, 0.1667, 0.2162], ["Si", 0.5, 0.5, 0.2162], ["Si", 0.6667, 0.8333, 0.2162], ["Si", 0.5, 1.0, 0.2162], ["Si", 0.6667, 0.3333, 0.2162], ["Si", 0.8333, 0.6667, 0.2162], ["Si", 0.8333, 0.1667, 0.2162], ["C", 0.1667, 0.6667, 0.2297], ["C", 0.3333, 0.0, 0.2297], ["C", 0.1667, 0.1667, 0.2297], ["C", 0.3333, 0.5, 0.2297], ["C", 0.5, 0.8333, 0.2297], ["C", 0.5, 0.3333, 0.2297], ["C", 0.6667, 0.6667, 0.2297], ["C", 0.8333, 0.0, 0.2297], ["C", 0.6667, 0.1667, 0.2297], ["C", 0.8333, 0.5, 0.2297], ["C", 0.0, 0.8333, 0.2297], ["C", 0.0, 0.3333, 0.2297], ["H", 0.1667, 0.6667, 0.2527], ["H", 0.3333, 0.0, 0.2527], ["H", 0.1667, 0.1667, 0.2527], ["H", 0.3333, 0.5, 0.2527], ["H", 0.5, 0.8333, 0.2527], ["H", 0.5, 0.3333, 0.2527], ["H", 0.6667, 0.6667, 0.2527], ["H", 0.8333, 0.0, 0.2527], ["H", 0.6667, 0.1667, 0.2527], ["H", 0.8333, 0.5, 0.2527], ["H", 0.0, 0.8333, 0.2527], ["H", 0.0, 0.3333, 0.2527], ["O", 0.1296, 0.6623, 0.7461], ["O", 0.3393, 0.6795, 0.9605], ["O", 0.4652, 0.4808, 0.625], ["Ta", 0.7298, 0.0163, 0.6517], ["O", 0.2037, 0.0659, 0.6879], ["O", 0.8568, 0.6725, 0.6224], ["O", 0.1874, 0.2742, 0.6636], ["O", 0.1947, 0.8741, 0.9649], ["O", 0.6441, 0.4861, 0.7478], ["O", 0.4249, 0.6143, 0.8781], ["O", 0.7051, 0.579, 0.9184], ["Ta", 0.5251, 0.5152, 0.7242], ["O", 0.8897, 0.0356, 0.6735], ["O", 0.3237, 0.0771, 0.7435], ["Ta", 0.1136, 0.1941, 0.8255], ["O", 0.7305, 0.054, 0.92], ["Al", 0.7167, 0.4435, 0.7775], ["Ta", 0.3422, 0.6557, 0.9162], ["O", 0.2983, 0.1241, 0.6231], ["O", 0.3829, 0.9819, 0.6795], ["O", 0.5634, 0.8822, 0.6722], ["O", 0.2565, 0.4636, 0.9234], ["Ta", 0.5344, 0.54, 0.8931], ["O", 0.816, 0.1508, 0.9662], ["Ta", 0.3059, 0.4679, 0.6454], ["Ta", 0.0122, 0.6832, 0.6473], ["O", 0.9368, 0.4139, 0.8258], ["O", 0.8771, 0.9079, 0.9146], ["O", 0.1955, 0.6207, 0.8863], ["Ta", 0.2482, 0.2794, 0.9356], ["O", 0.9858, 0.5284, 0.9634], ["O", 0.1016, 0.8488, 0.7833], ["Ta", 0.0466, 0.0171, 0.8951], ["O", 0.184, 0.387, 0.834], ["O", 0.0787, 0.1958, 0.9127], ["Ta", 0.4174, 0.9182, 0.8186], ["O", 0.3912, 0.3321, 0.7106], ["O", 0.737, 0.2882, 0.782], ["Ta", 0.2929, 0.6567, 0.7583], ["O", 0.6031, 0.4962, 0.8588], ["Al", 0.6596, 0.6667, 0.9483], ["O", 0.8905, 0.5968, 0.7836], ["Ta", 0.8664, 0.544, 0.9333], ["O", 0.2229, 0.0832, 0.9207], ["O", 0.9761, 0.7099, 0.8457], ["O", 0.4121, 0.3603, 0.9084], ["Ta", 0.5176, 0.3279, 0.836], ["O", 0.9716, 0.8232, 0.669], ["O", 0.3478, 0.587, 0.6784], ["O", 0.3298, 0.642, 0.624], ["O", 0.3316, 0.8459, 0.9174], ["O", 0.828, 0.1543, 0.6214], ["Al", 0.1245, 0.4957, 0.8182], ["O", 0.6889, 0.3364, 0.965], ["O", 0.1723, 0.6813, 0.8234], ["Ta", 0.6853, 0.3308, 0.668], ["O", 0.4796, 0.2394, 0.6629], ["O", 0.3182, 0.2317, 0.8411], ["O", 0.5475, 0.6897, 0.9221], ["O", 0.013, 0.0169, 0.6226], ["Ta", 0.3354, 0.998, 0.9366], ["Al", 0.0216, 0.7029, 0.8105], ["Ta", 0.3641, 0.7816, 0.6841], ["O", 0.3361, 0.1882, 0.9649], ["O", 0.0012, 0.5258, 0.6238], ["O", 0.4188, 0.5833, 0.744], ["O", 0.655, 0.6351, 0.6965], ["O", 0.0227, 0.0647, 0.857], ["O", 0.6412, 0.2515, 0.841], ["O", 0.8075, 0.3615, 0.916], ["Al", 0.8345, 0.0037, 0.9439], ["O", 0.8201, 0.662, 0.9649], ["Al", 0.2397, 0.0354, 0.7783], ["O", 0.1635, 0.7, 0.6727], ["Al", 0.8447, 0.6982, 0.6946], ["O", 0.1663, 0.1388, 0.7914], ["O", 0.5136, 0.5162, 0.9658], ["Ta", 0.0742, 0.0701, 0.6611], ["O", 0.7003, 0.8409, 0.9652], ["O", 0.3808, 0.7882, 0.7223], ["O", 0.5021, 0.0322, 0.9647], ["O", 0.6847, 0.8654, 0.6237], ["Al", 0.0058, 0.7178, 0.7547], ["Ta", 0.393, 0.1498, 0.7067], ["O", 0.9248, 0.1671, 0.8133], ["O", 0.9891, 0.0275, 0.9649], ["Ta", 0.684, 0.1847, 0.9357], ["O", 0.6859, 0.3443, 0.6258], ["O", 0.1532, 0.3626, 0.619], ["O", 0.3766, 0.0521, 0.8028], ["O", 0.511, 0.1431, 0.9173], ["O", 0.1868, 0.5032, 0.7828], ["O", 0.3364, 0.887, 0.8553], ["O", 0.7358, 0.1902, 0.6689], ["O", 0.9951, 0.6595, 0.9068], ["O", 0.5712, 0.4084, 0.8006], ["O", 0.6161, 0.0178, 0.8209], ["Ta", 0.7824, 0.2303, 0.8159], ["Ta", 0.1364, 0.7451, 0.8697], ["O", 0.3964, 0.8005, 0.7853], ["O", 0.1741, 0.3261, 0.9678], ["O", 0.8352, 0.5358, 0.6756], ["O", 0.1626, 0.8302, 0.6231], ["O", 0.4991, 0.0127, 0.6241], ["Al", 0.3959, 0.0673, 0.6449], ["O", 0.1355, 0.91, 0.8834], ["O", 0.6031, 0.2672, 0.7075], ["O", 0.9178, 0.7447, 0.7279]]}, "structure_after_r2scan": {"lattice_angstrom": [[9.228, 5.328, 0.0], [-9.228, 5.328, 0.0], [0.0, 0.0, 46.594]], "sites_fractional": [["Si", 0.9975, 0.4985, 0.589], ["Si", 0.1664, 0.8339, 0.5882], ["Si", 0.9982, 0.9988, 0.5861], ["Si", 0.1625, 0.3278, 0.5857], ["Si", 0.3293, 0.661, 0.5877], ["Si", 0.3241, 0.1613, 0.5874], ["Si", 0.4983, 0.4968, 0.5884], ["Si", 0.6684, 0.8355, 0.589], ["Si", 0.4945, 0.9998, 0.5894], ["Si", 0.6681, 0.3309, 0.5895], ["Si", 0.8379, 0.6651, 0.5887], ["Si", 0.8301, 0.1619, 0.587], ["C", 0.1651, 0.6658, 0.5751], ["C", 0.3305, 0.9986, 0.5743], ["C", 0.1638, 0.1648, 0.5727], ["C", 0.3323, 0.4967, 0.574], ["C", 0.4978, 0.8319, 0.5764], ["C", 0.4982, 0.3296, 0.5764], ["C", 0.6671, 0.6654, 0.5768], ["C", 0.8314, 0.9973, 0.5734], ["C", 0.6635, 0.1638, 0.5751], ["C", 0.8311, 0.4965, 0.5747], ["C", 0.0004, 0.8326, 0.5743], ["C", 0.9971, 0.332, 0.5749], ["Si", 0.1662, 0.6667, 0.5344], ["Si", 0.3326, 0.9994, 0.5341], ["Si", 0.1663, 0.1662, 0.5332], ["Si", 0.3334, 0.4994, 0.5338], ["Si", 0.4997, 0.8334, 0.5349], ["Si", 0.4999, 0.3326, 0.5347], ["Si", 0.6669, 0.6665, 0.5349], ["Si", 0.8327, 0.9992, 0.5337], ["Si", 0.6658, 0.1662, 0.5345], ["Si", 0.8329, 0.499, 0.5344], ["Si", 0.0003, 0.833, 0.534], ["Si", 0.9991, 0.3333, 0.5341], ["C", 0.1667, 0.5, 0.5207], ["C", 0.3333, 0.8333, 0.5207], ["C", 0.1667, 1.0, 0.5207], ["C", 0.3333, 0.3333, 0.5207], ["C", 0.5, 0.6667, 0.5207], ["C", 0.5, 0.1667, 0.5207], ["C", 0.6667, 0.5, 0.5207], ["C", 0.8333, 0.8333, 0.5207], ["C", 0.6667, 1.0, 0.5207], ["C", 0.8333, 0.3333, 0.5207], ["C", 0.0, 0.6667, 0.5207], ["C", 0.0, 0.1667, 0.5207], ["Si", 0.1667, 0.5, 0.4801], ["Si", 0.3333, 0.8333, 0.4801], ["Si", 0.1667, 1.0, 0.4801], ["Si", 0.3333, 0.3333, 0.4801], ["Si", 0.5, 0.6667, 0.4801], ["Si", 0.5, 0.1667, 0.4801], ["Si", 0.6667, 0.5, 0.4801], ["Si", 0.8333, 0.8333, 0.4801], ["Si", 0.6667, 1.0, 0.4801], ["Si", 0.8333, 0.3333, 0.4801], ["Si", 0.0, 0.6667, 0.4801], ["Si", 0.0, 0.1667, 0.4801], ["C", 0.1667, 0.6667, 0.4665], ["C", 0.3333, 0.0, 0.4665], ["C", 0.1667, 0.1667, 0.4665], ["C", 0.3333, 0.5, 0.4665], ["C", 0.5, 0.8333, 0.4665], ["C", 0.5, 0.3333, 0.4665], ["C", 0.6667, 0.6667, 0.4665], ["C", 0.8333, 0.0, 0.4665], ["C", 0.6667, 0.1667, 0.4665], ["C", 0.8333, 0.5, 0.4665], ["C", 0.0, 0.8333, 0.4665], ["C", 0.0, 0.3333, 0.4665], ["Si", 0.1667, 0.6667, 0.426], ["Si", 0.3333, 0.0, 0.426], ["Si", 0.1667, 0.1667, 0.426], ["Si", 0.3333, 0.5, 0.426], ["Si", 0.5, 0.8333, 0.426], ["Si", 0.5, 0.3333, 0.426], ["Si", 0.6667, 0.6667, 0.426], ["Si", 0.8333, 0.0, 0.426], ["Si", 0.6667, 0.1667, 0.426], ["Si", 0.8333, 0.5, 0.426], ["Si", 0.0, 0.8333, 0.426], ["Si", 0.0, 0.3333, 0.426], ["C", 1.0, 0.5, 0.4126], ["C", 0.1667, 0.8333, 0.4126], ["C", 0.0, 0.0, 0.4126], ["C", 0.1667, 0.3333, 0.4126], ["C", 0.3333, 0.6667, 0.4126], ["C", 0.3333, 0.1667, 0.4126], ["C", 0.5, 0.5, 0.4126], ["C", 0.6667, 0.8333, 0.4126], ["C", 0.5, 1.0, 0.4126], ["C", 0.6667, 0.3333, 0.4126], ["C", 0.8333, 0.6667, 0.4126], ["C", 0.8333, 0.1667, 0.4126], ["Si", 1.0, 0.5, 0.372], ["Si", 0.1667, 0.8333, 0.372], ["Si", 0.0, 0.0, 0.372], ["Si", 0.1667, 0.3333, 0.372], ["Si", 0.3333, 0.6667, 0.372], ["Si", 0.3333, 0.1667, 0.372], ["Si", 0.5, 0.5, 0.372], ["Si", 0.6667, 0.8333, 0.372], ["Si", 0.5, 1.0, 0.372], ["Si", 0.6667, 0.3333, 0.372], ["Si", 0.8333, 0.6667, 0.372], ["Si", 0.8333, 0.1667, 0.372], ["C", 0.1667, 0.6667, 0.3585], ["C", 0.3333, 0.0, 0.3585], ["C", 0.1667, 0.1667, 0.3585], ["C", 0.3333, 0.5, 0.3585], ["C", 0.5, 0.8333, 0.3585], ["C", 0.5, 0.3333, 0.3585], ["C", 0.6667, 0.6667, 0.3585], ["C", 0.8333, 0.0, 0.3585], ["C", 0.6667, 0.1667, 0.3585], ["C", 0.8333, 0.5, 0.3585], ["C", 0.0, 0.8333, 0.3585], ["C", 0.0, 0.3333, 0.3585], ["H", 0.1667, 0.6667, 0.3355], ["H", 0.3333, 0.0, 0.3355], ["H", 0.1667, 0.1667, 0.3355], ["H", 0.3333, 0.5, 0.3355], ["H", 0.5, 0.8333, 0.3355], ["H", 0.5, 0.3333, 0.3355], ["H", 0.6667, 0.6667, 0.3355], ["H", 0.8333, 0.0, 0.3355], ["H", 0.6667, 0.1667, 0.3355], ["H", 0.8333, 0.5, 0.3355], ["H", 0.0, 0.8333, 0.3355], ["H", 0.0, 0.3333, 0.3355], ["Si", 0.9992, 0.5045, 0.9992], ["Si", 0.1709, 0.8379, 0.0], ["Si", 0.0007, 0.0056, 0.9994], ["Si", 0.1674, 0.3326, 0.0022], ["Si", 0.3342, 0.6667, 0.9964], ["Si", 0.3342, 0.1703, 0.0007], ["Si", 0.5022, 0.5019, 0.0006], ["Si", 0.6726, 0.8354, 0.0007], ["Si", 0.5009, 0.0036, 0.0005], ["Si", 0.6699, 0.3341, 1.0], ["Si", 0.8338, 0.6668, 0.0009], ["Si", 0.8321, 0.1655, 0.0012], ["C", 0.1693, 0.6687, 0.012], ["C", 0.3355, 0.0034, 0.0139], ["C", 0.1675, 0.1663, 0.0147], ["C", 0.3345, 0.5028, 0.013], ["C", 0.5014, 0.8342, 0.0113], ["C", 0.5027, 0.3348, 0.0132], ["C", 0.6688, 0.6686, 0.0144], ["C", 0.8347, 0.0017, 0.0145], ["C", 0.667, 0.1675, 0.014], ["C", 0.8338, 0.5012, 0.014], ["C", 0.0017, 0.8362, 0.0122], ["C", 0.9995, 0.3361, 0.0127], ["Si", 0.1674, 0.6666, 0.0533], ["Si", 0.3337, 0.0008, 0.0542], ["Si", 0.1667, 0.1659, 0.0545], ["Si", 0.3337, 0.5012, 0.0537], ["Si", 0.4998, 0.833, 0.0532], ["Si", 0.5006, 0.3334, 0.0539], ["Si", 0.6671, 0.667, 0.0544], ["Si", 0.8336, 0.0, 0.0544], ["Si", 0.6664, 0.1667, 0.0543], ["Si", 0.8332, 0.5, 0.0542], ["Si", 0.0003, 0.834, 0.0535], ["Si", 0.9996, 0.3341, 0.0538], ["C", 0.1667, 0.5, 0.0674], ["C", 0.3333, 0.8333, 0.0674], ["C", 0.1667, 1.0, 0.0674], ["C", 0.3333, 0.3333, 0.0674], ["C", 0.5, 0.6667, 0.0674], ["C", 0.5, 0.1667, 0.0674], ["C", 0.6667, 0.5, 0.0674], ["C", 0.8333, 0.8333, 0.0674], ["C", 0.6667, 1.0, 0.0674], ["C", 0.8333, 0.3333, 0.0674], ["C", 0.0, 0.6667, 0.0674], ["C", 0.0, 0.1667, 0.0674], ["Si", 0.1667, 0.5, 0.1081], ["Si", 0.3333, 0.8333, 0.1081], ["Si", 0.1667, 1.0, 0.1081], ["Si", 0.3333, 0.3333, 0.1081], ["Si", 0.5, 0.6667, 0.1081], ["Si", 0.5, 0.1667, 0.1081], ["Si", 0.6667, 0.5, 0.1081], ["Si", 0.8333, 0.8333, 0.1081], ["Si", 0.6667, 1.0, 0.1081], ["Si", 0.8333, 0.3333, 0.1081], ["Si", 0.0, 0.6667, 0.1081], ["Si", 0.0, 0.1667, 0.1081], ["C", 0.1667, 0.6667, 0.1216], ["C", 0.3333, 0.0, 0.1216], ["C", 0.1667, 0.1667, 0.1216], ["C", 0.3333, 0.5, 0.1216], ["C", 0.5, 0.8333, 0.1216], ["C", 0.5, 0.3333, 0.1216], ["C", 0.6667, 0.6667, 0.1216], ["C", 0.8333, 0.0, 0.1216], ["C", 0.6667, 0.1667, 0.1216], ["C", 0.8333, 0.5, 0.1216], ["C", 0.0, 0.8333, 0.1216], ["C", 0.0, 0.3333, 0.1216], ["Si", 0.1667, 0.6667, 0.1621], ["Si", 0.3333, 0.0, 0.1621], ["Si", 0.1667, 0.1667, 0.1621], ["Si", 0.3333, 0.5, 0.1621], ["Si", 0.5, 0.8333, 0.1621], ["Si", 0.5, 0.3333, 0.1621], ["Si", 0.6667, 0.6667, 0.1621], ["Si", 0.8333, 0.0, 0.1621], ["Si", 0.6667, 0.1667, 0.1621], ["Si", 0.8333, 0.5, 0.1621], ["Si", 0.0, 0.8333, 0.1621], ["Si", 0.0, 0.3333, 0.1621], ["C", 1.0, 0.5, 0.1755], ["C", 0.1667, 0.8333, 0.1755], ["C", 0.0, 0.0, 0.1755], ["C", 0.1667, 0.3333, 0.1755], ["C", 0.3333, 0.6667, 0.1755], ["C", 0.3333, 0.1667, 0.1755], ["C", 0.5, 0.5, 0.1755], ["C", 0.6667, 0.8333, 0.1755], ["C", 0.5, 1.0, 0.1755], ["C", 0.6667, 0.3333, 0.1755], ["C", 0.8333, 0.6667, 0.1755], ["C", 0.8333, 0.1667, 0.1755], ["Si", 1.0, 0.5, 0.2162], ["Si", 0.1667, 0.8333, 0.2162], ["Si", 0.0, 0.0, 0.2162], ["Si", 0.1667, 0.3333, 0.2162], ["Si", 0.3333, 0.6667, 0.2162], ["Si", 0.3333, 0.1667, 0.2162], ["Si", 0.5, 0.5, 0.2162], ["Si", 0.6667, 0.8333, 0.2162], ["Si", 0.5, 1.0, 0.2162], ["Si", 0.6667, 0.3333, 0.2162], ["Si", 0.8333, 0.6667, 0.2162], ["Si", 0.8333, 0.1667, 0.2162], ["C", 0.1667, 0.6667, 0.2297], ["C", 0.3333, 0.0, 0.2297], ["C", 0.1667, 0.1667, 0.2297], ["C", 0.3333, 0.5, 0.2297], ["C", 0.5, 0.8333, 0.2297], ["C", 0.5, 0.3333, 0.2297], ["C", 0.6667, 0.6667, 0.2297], ["C", 0.8333, 0.0, 0.2297], ["C", 0.6667, 0.1667, 0.2297], ["C", 0.8333, 0.5, 0.2297], ["C", 0.0, 0.8333, 0.2297], ["C", 0.0, 0.3333, 0.2297], ["H", 0.1667, 0.6667, 0.2527], ["H", 0.3333, 0.0, 0.2527], ["H", 0.1667, 0.1667, 0.2527], ["H", 0.3333, 0.5, 0.2527], ["H", 0.5, 0.8333, 0.2527], ["H", 0.5, 0.3333, 0.2527], ["H", 0.6667, 0.6667, 0.2527], ["H", 0.8333, 0.0, 0.2527], ["H", 0.6667, 0.1667, 0.2527], ["H", 0.8333, 0.5, 0.2527], ["H", 0.0, 0.8333, 0.2527], ["H", 0.0, 0.3333, 0.2527], ["O", 0.1207, 0.6139, 0.7457], ["O", 0.3357, 0.6703, 0.961], ["O", 0.4823, 0.4893, 0.6245], ["Ta", 0.7499, 0.0092, 0.6526], ["O", 0.2057, 0.0508, 0.6734], ["O", 0.8709, 0.6694, 0.6226], ["O", 0.2231, 0.3195, 0.6698], ["O", 0.1948, 0.8595, 0.9652], ["O", 0.6148, 0.4249, 0.7516], ["O", 0.4124, 0.5806, 0.8791], ["O", 0.6955, 0.5562, 0.9197], ["Ta", 0.5079, 0.4576, 0.7252], ["O", 0.9297, 0.0575, 0.67], ["O", 0.2978, 0.0217, 0.7401], ["Ta", 0.1098, 0.1461, 0.8242], ["O", 0.7286, 0.0416, 0.9199], ["Al", 0.7032, 0.3901, 0.7793], ["Ta", 0.3382, 0.6327, 0.9186], ["O", 0.2899, 0.1363, 0.6222], ["O", 0.3726, 0.9567, 0.6797], ["O", 0.5848, 0.8869, 0.6753], ["O", 0.263, 0.4431, 0.9257], ["Ta", 0.5214, 0.5084, 0.8948], ["O", 0.8132, 0.1424, 0.9661], ["Ta", 0.3292, 0.4856, 0.645], ["Ta", 0.0209, 0.6718, 0.6485], ["O", 0.9388, 0.3661, 0.8219], ["O", 0.8646, 0.8826, 0.9162], ["O", 0.1799, 0.581, 0.8918], ["Ta", 0.2337, 0.2507, 0.937], ["O", 0.984, 0.5171, 0.9642], ["O", 0.0811, 0.794, 0.782], ["Ta", 0.0337, 0.9884, 0.8959], ["O", 0.1867, 0.3418, 0.8293], ["O", 0.0677, 0.1698, 0.913], ["Ta", 0.4086, 0.8501, 0.8152], ["O", 0.3559, 0.2795, 0.7133], ["O", 0.7197, 0.2313, 0.7829], ["Ta", 0.2847, 0.6081, 0.7583], ["O", 0.5922, 0.4535, 0.8624], ["Al", 0.6618, 0.6605, 0.9478], ["O", 0.8807, 0.538, 0.7842], ["Ta", 0.8566, 0.5241, 0.9354], ["O", 0.2104, 0.0529, 0.9213], ["O", 0.0055, 0.6516, 0.8454], ["O", 0.3992, 0.3273, 0.9103], ["Ta", 0.5177, 0.2834, 0.8402], ["O", 0.9604, 0.7632, 0.6744], ["O", 0.3946, 0.6031, 0.677], ["O", 0.3168, 0.6303, 0.6227], ["O", 0.317, 0.8268, 0.9147], ["O", 0.8251, 0.1465, 0.6216], ["Al", 0.1202, 0.4366, 0.81], ["O", 0.6885, 0.3293, 0.9647], ["O", 0.1824, 0.6267, 0.8073], ["Ta", 0.6727, 0.3006, 0.6657], ["O", 0.4672, 0.2119, 0.6626], ["O", 0.3168, 0.1797, 0.8415], ["O", 0.545, 0.6752, 0.9215], ["O", 0.005, 0.0096, 0.6208], ["Ta", 0.3308, 0.9791, 0.9364], ["Al", 0.0261, 0.647, 0.8086], ["Ta", 0.3791, 0.7757, 0.6857], ["O", 0.3296, 0.1728, 0.9651], ["O", 0.0028, 0.5111, 0.6239], ["O", 0.4142, 0.5495, 0.7402], ["O", 0.6339, 0.5571, 0.6953], ["O", 0.0138, 0.0374, 0.8581], ["O", 0.6476, 0.2112, 0.843], ["O", 0.8031, 0.3456, 0.9162], ["Al", 0.8334, 0.9937, 0.9442], ["O", 0.8192, 0.6544, 0.9652], ["Al", 0.2249, 0.9751, 0.7756], ["O", 0.181, 0.6799, 0.6708], ["Al", 0.8249, 0.6308, 0.696], ["O", 0.1617, 0.0825, 0.7915], ["O", 0.5166, 0.5143, 0.9662], ["Ta", 0.1186, 0.1336, 0.6519], ["O", 0.6992, 0.8333, 0.9652], ["O", 0.375, 0.7613, 0.7239], ["O", 0.4994, 0.0209, 0.9645], ["O", 0.6839, 0.8567, 0.6241], ["Al", 0.9888, 0.6579, 0.7546], ["Ta", 0.3832, 0.1171, 0.7051], ["O", 0.9206, 0.1173, 0.812], ["O", 0.9919, 0.0229, 0.9648], ["Ta", 0.6798, 0.1701, 0.9357], ["O", 0.6803, 0.3313, 0.6249], ["O", 0.1665, 0.3181, 0.6211], ["O", 0.3608, 0.9743, 0.798], ["O", 0.5051, 0.124, 0.9168], ["O", 0.1807, 0.4265, 0.7752], ["O", 0.3125, 0.8104, 0.8516], ["O", 0.7353, 0.1713, 0.6691], ["O", 0.9887, 0.644, 0.9098], ["O", 0.5708, 0.3641, 0.8051], ["O", 0.6051, 0.9691, 0.8209], ["Ta", 0.776, 0.18, 0.8161], ["Ta", 0.1383, 0.7187, 0.8754], ["O", 0.4264, 0.7437, 0.7839], ["O", 0.1656, 0.3128, 0.968], ["O", 0.8326, 0.4898, 0.6752], ["O", 0.172, 0.8387, 0.6248], ["O", 0.4763, 0.0065, 0.6241], ["Al", 0.348, 0.0333, 0.6449], ["O", 0.1214, 0.8843, 0.8816], ["O", 0.5836, 0.2313, 0.7082], ["O", 0.8807, 0.6686, 0.7303]]}, "definitions": "The barrier for holes is the channel's valence edge less the insulator's, and that for electrons is the insulator's conduction edge less the channel's. By our own rule, the glass's valence edge passes over one filled level for every 20 anions, which in oxides usually puts it 0.2 to 0.7 eV under the highest, and with nitrogen can put it further. Its conduction edge passes over up to as many empty levels that are spread over fewer than ten atoms.", "run_times": ["r²SCAN and HSE06 on the channel's crystal (8 atoms): 8 s on 16 vCPUs (Intel Xeon).", "melt, quench and vibrations of the glass with PET-MAD, 6 runs (96 atoms): 1,826 to 2,094 s each on 4 vCPUs (AMD EPYC).", "r²SCAN relaxation of the glass in the DFT code, 6 runs (96 atoms): 164 to 780 s each on 16 vCPUs (AMD EPYC).", "levels of the glass in the DFT code, once with HSE06 and twice with dielectric-dependent PBE0, 6 runs (96 atoms): 174 to 640 s each on 16 vCPUs (AMD EPYC, Intel Xeon).", "melt and quench of the insulator on the channel with PET-MAD, 10 runs (276 atoms): 611 to 3,280 s each on 16 vCPUs (AMD EPYC, Intel Xeon).", "r²SCAN relaxation of the stack in the DFT code, 10 runs (372 atoms): 207 to 531 s each on 16 vCPUs (AMD EPYC, Intel Xeon)."]}